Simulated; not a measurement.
{"material": "K₀.₅Na₀.₅TaO₃/Ba₀.₅Ca₀.₅Zr₀.₂₅Ti₀.₇₅O₃ on K₀.₅Na₀.₅TaO₃(001)", "family": "junctions of perovskite oxides", "design": {"substrate": "K0.5Na0.5TaO3", "face": "001", "first": "K0.5Na0.5TaO3", "second": "Ba0.5Ca0.5Zr0.25Ti0.75O3"}, "junction": "K₀.₅Na₀.₅TaO₃/Ba₀.₅Ca₀.₅Zr₀.₂₅Ti₀.₇₅O₃ on K₀.₅Na₀.₅TaO₃(001)", "structure": "perovskite", "substrate": "K₀.₅Na₀.₅TaO₃", "face": "(001)", "method": {"program": "dft", "version": "0.2.0 for most permittivities and relaxations of superlattices", "settings": "PAW at 520 eV. Each layer is relaxed in r²SCAN as a strained bulk crystal. Its band edges are those of a dielectric-dependent hybrid, which is PBE0 with its share of exact exchange set once to the inverse of the layer's electronic permittivity in r²SCAN. r²SCAN adds the shifts from a finer k-mesh and from spin–orbit coupling. The potentials at the atoms of an r²SCAN superlattice line up the two layers, whose middles are held while the interfaces relax, and the barriers are the mean of its two interfaces'."}, "check_against_measurements": {"summary": "The barrier for holes was compared with five measured junctions (Schafranek et al., 2011; Treske et al., 2015; Baniecki et al., 2017; Kim et al., 2019; Hoffmann et al., 2026), which are too few for a verdict. Two of the five are photoemission values that their authors think 0.3 and 0.4 eV too small, and two more junctions were left out since laboratories disagree. Its mean error was 0.58 eV in a value, more than the measured values' mean size of 0.34 eV, and 0.43 eV in a change between two junctions, which beats predicting no change (0.73 eV) only through one of the five. Two barriers calculated as 1.1 eV were measured as 0.16 and 0.30 eV, and one calculated as −0.54 eV as 0.15 eV. HSE06, which hadn't been chosen beforehand, did better on the same five, with 0.37 eV in a value and 0.16 eV in a change. The barrier for electrons did worse than predicting no change, with a mean error of 1.2 eV on six junctions, whose values were derived from valence offsets and gaps, or from tunnelling fits that their authors call underestimates (Kim et al., 2017 and 2019; Cho et al., 2021). Alloys and the gaps are unchecked.", "properties": {"barrier for holes": {"bar": "missed, with too few cases, an error in a change of 0.43 eV, against a bar of 0.35 and 0.73 for predicting no change, and an error in a value of 0.58 eV, against a bar of 0.17", "least_change_taken_as_resolved": "0.75 eV"}}, "failed": {"barrier for electrons": "an error in a change of 0.83 eV, against a bar of 0.13 and 0.27 for predicting no change"}}, "warnings": "An alloy is one small ordered cell, the interfaces are undoped, and the atoms don't vibrate. Whether a layer could be grown, or would relax its strain, separate or take another structure, is untested. Each bulk layer keeps a centre of inversion, so a ferroelectric is calculated unpolarised. The superlattice's free planes can polarise. In five junctions with a titanate, barring their moves in the plane changed the r²SCAN line-up by up to 0.05 eV. Relaxed in the DFT code's r²SCAN, eleven alloys' lattice constants lay from 0.1% below to 0.8% above the interpolated ones, so an alloy's strains can be out by that much. Two B cations in equal amounts are in rock-salt order, whose gap may be far from a random alloy's. The layers share an AO plane at one interface and a BO₂ plane at the other, and the barriers are the mean of the two. Those planes leave no charge even where the cations' valences differ, so any electron gas is left out.", "definitions": "The barrier for electrons is the second layer's conduction edge less the first's, and that for holes is the first's valence edge less the second's. Of the four methods, the last is the result, and the only one that the check against measurements speaks of. The substrate only sets the lattice in the plane. Strain is positive under tension, against a lattice that in an alloy is interpolated linearly between calculated ones.", "barriers_from_the_first_layer_into_the_second_eV": {"r²SCAN": {"electrons": -0.252, "holes": -0.062}, "HSE06": {"electrons": -0.134, "holes": -0.055}, "dielectric-dependent hybrid": {"electrons": -0.241, "holes": -0.205}, "that hybrid with spin–orbit coupling": {"electrons": -0.099, "holes": -0.222}}, "calculated_alignment": "between straddling and staggered, as one barrier is under 0.1 eV", "layers": [{"material": "K₀.₅Na₀.₅TaO₃", "is_an_ordered_model_of_an_alloy": true, "strains_along_the_cell_vectors_in_the_plane_percent": [0.0, 0.0], "principal_strains_in_the_plane_percent": [0.0, 0.0], "strain_along_the_growth_percent": 1.03, "mean_bonds_A": {"Ta–O": 1.976}, "mean_B_O_B_angles_degrees": {"in the plane": 176.8, "across the plane": 177.8}, "electronic_permittivity_r2scan": 4.76, "share_of_exact_exchange": 0.21, "orbitals_of_the_edges_r2scan": {"valence": {"O 2p": 1.0}, "conduction": {"Ta 5d": 0.999}}, "gap_eV": {"r²SCAN": 2.736, "HSE06": 3.693, "dielectric-dependent hybrid": 4.089, "that hybrid with spin–orbit coupling": 3.946}, "structure_before_relaxing_A": {"symbols": ["O", "O", "O", "O", "O", "O", "O", "O", "O", "O", "O", "O", "Ta", "Ta", "Ta", "Ta", "K", "Na", "K", "Na"], "cell": [[5.567, 0.0, 0.0], [0.0, 5.567, 0.0], [0.0, 0.0, 7.873]], "positions": [[1.252575, 1.530925, -0.196823], [4.036075, 1.252575, 0.196823], [1.530925, 4.314425, -0.196823], [4.314425, 4.036075, 0.196823], [0.278353, 0.0, 1.96825], [2.505147, 2.7835, 1.96825], [1.252575, 1.530925, 4.133323], [4.036075, 1.252575, 3.739677], [1.530925, 4.314425, 4.133323], [4.314425, 4.036075, 3.739677], [-0.278353, 0.0, 5.90475], [3.061853, 2.7835, 5.90475], [0.0, 0.0, 0.0], [2.7835, 2.7835, 0.0], [0.0, 0.0, 3.9365], [2.7835, 2.7835, 3.9365], [2.7835, 0.0, 1.96825], [0.0, 2.7835, 1.96825], [2.7835, 0.0, 5.90475], [0.0, 2.7835, 5.90475]]}, "structure_after_relaxing_A": {"symbols": ["O", "O", "O", "O", "O", "O", "O", "O", "O", "O", "O", "O", "Ta", "Ta", "Ta", "Ta", "K", "Na", "K", "Na"], "cell": [[5.567, 0.0, 0.0], [0.0, 5.567, 0.0], [0.0, 0.0, 7.953786]], "positions": [[1.34385, 1.43965, 7.916644], [4.151273, 1.36775, -0.00194], [1.415727, 4.19925, 7.955727], [4.22315, 4.12735, 0.037143], [0.020175, 0.032599, 1.988447], [2.753797, 2.760869, 1.988447], [1.34385, 1.43965, 4.014036], [4.151273, 1.36775, 3.978834], [1.415727, 4.19925, 3.974953], [4.22315, 4.12735, 3.93975], [5.546825, -0.032599, 5.96534], [2.813203, 2.806131, 5.96534], [-0.0, 0.0, 0.0], [2.7835, 2.7835, 0.0], [-0.0, 0.0, 3.976893], [2.7835, 2.7835, 3.976893], [2.786238, -0.002711, 1.988447], [0.003369, 2.779999, 1.988447], [2.780762, 0.002711, 5.96534], [-0.003369, 2.787001, 5.96534]]}}, {"material": "Ba₀.₅Ca₀.₅Zr₀.₂₅Ti₀.₇₅O₃", "is_an_ordered_model_of_an_alloy": true, "strains_along_the_cell_vectors_in_the_plane_percent": [-0.52, -0.52], "principal_strains_in_the_plane_percent": [-0.52, -0.52], "strain_along_the_growth_percent": 1.19, "mean_bonds_A": {"Zr–O": 2.077, "Ti–O": 1.974}, "mean_B_O_B_angles_degrees": {"in the plane": 165.9, "across the plane": 164.7}, "electronic_permittivity_r2scan": 5.41, "share_of_exact_exchange": 0.185, "orbitals_of_the_edges_r2scan": {"valence": {"O 2p": 0.968, "Ba 5p": 0.027}, "conduction": {"O 2p": 0.009, "Ti 3d": 0.985}}, "gap_eV": {"r²SCAN": 2.421, "HSE06": 3.504, "dielectric-dependent hybrid": 3.642, "that hybrid with spin–orbit coupling": 3.625}, "structure_before_relaxing_A": {"symbols": ["O", "O", "O", "O", "O", "O", "O", "O", "O", "O", "O", "O", "Zr", "Ti", "Ti", "Ti", "Ba", "Ca", "Ba", "Ca"], "cell": [[5.567, 0.0, 0.0], [0.0, 5.567, 0.0], [0.0, 0.0, 7.93871]], "positions": [[1.252575, 1.530925, -0.198466], [4.036075, 1.252575, 0.198466], [1.530925, 4.314425, -0.198466], [4.314425, 4.036075, 0.198466], [0.278352, 0.0, 1.984677], [2.505148, 2.7835, 1.984677], [1.252575, 1.530925, 4.167821], [4.036075, 1.252575, 3.770889], [1.530925, 4.314425, 4.167821], [4.314425, 4.036075, 3.770889], [-0.278352, 0.0, 5.954032], [3.061852, 2.7835, 5.954032], [0.0, 0.0, 0.0], [2.7835, 2.7835, 0.0], [0.0, 0.0, 3.969355], [2.7835, 2.7835, 3.969355], [2.7835, 0.0, 1.984677], [0.0, 2.7835, 1.984677], [2.7835, 0.0, 5.954032], [0.0, 2.7835, 5.954032]]}, "structure_after_relaxing_A": {"symbols": ["O", "O", "O", "O", "O", "O", "O", "O", "O", "O", "O", "O", "Zr", "Ti", "Ti", "Ti", "Ba", "Ca", "Ba", "Ca"], "cell": [[5.567, 0.0, 0.0], [0.0, 5.567, 0.0], [-0.00966, 0.009215, 8.008174]], "positions": [[1.187985, 1.685647, 7.723015], [3.935418, 1.250258, -0.011251], [1.621922, 4.325956, 8.019426], [4.369355, 3.890568, 0.285159], [0.111204, 0.257009, 2.075885], [2.552748, 2.661398, 2.030812], [1.308713, 1.475773, 4.222433], [4.175779, 1.401867, 4.021375], [1.381561, 4.174348, 3.9868], [4.248627, 4.100442, 3.785741], [5.446137, -0.247795, 5.932289], [3.004592, 2.914817, 5.977362], [-0.0, 0.0, 0.0], [2.7835, 2.7835, 0.0], [-0.00483, 0.004607, 4.004087], [2.77867, 2.788107, 4.004087], [2.81426, -0.027713, 2.056264], [0.07051, 2.733273, 2.128271], [2.74308, 0.036928, 5.95191], [-0.080169, 2.842942, 5.879904]]}}], "superlattice": {"thicknesses_A": {"Ba₀.₅Ca₀.₅Zr₀.₂₅Ti₀.₇₅O₃": 22.0, "K₀.₅Na₀.₅TaO₃": 25.8}, "atoms_held": [1, 3, 6, 8, 11, 14, 17, 20, 23, 26, 29, 31, 34, 36, 39, 42, 45, 48, 51, 53, 56, 59, 63, 66, 70, 73, 76, 79, 82, 85, 89, 92, 95, 98, 102, 105, 108, 111, 115, 118], "structure_before_relaxing_A": {"symbols": ["O", "O", "O", "O", "O", "O", "O", "O", "O", "O", "O", "O", "O", "O", "O", "O", "O", "O", "O", "O", "O", "O", "O", "O", "O", "O", "O", "O", "O", "O", "O", "O", "O", "Zr", "Zr", "Zr", "Ti", "Ti", "Ti", "Ti", "Ti", "Ti", "Ti", "Ti", "Ba", "Ba", "Ba", "Ca", "Ca", "Ca", "Ba", "Ba", "Ca", "Ca", "Ca", "O", "O", "O", "O", "O", "O", "O", "O", "O", "O", "O", "O", "O", "O", "O", "O", "O", "O", "O", "O", "O", "O", "O", "O", "O", "O", "O", "O", "O", "O", "O", "O", "O", "O", "O", "O", "O", "O", "O", "Ta", "Ta", "Ta", "Ta", "Ta", "Ta", "Ta", "Ta", "Ta", "Ta", "Ta", "Ta", "Ta", "K", "K", "K", "Na", "Na", "Na", "K", "K", "K", "K", "Na", "Na", "Na"], "cell": [[5.567, 0.0, 0.0], [0.0, 5.567, 0.0], [-0.026565, 0.025341, 47.872283]], "positions": [[1.17108, 1.701773, 47.587124], [1.187985, 1.685647, 7.723015], [1.178325, 1.694862, 15.731189], [3.925758, 1.259473, 7.996923], [3.916098, 1.268688, 16.005097], [1.631582, 4.316741, 0.011252], [1.621922, 4.325956, 8.019426], [1.612262, 4.335171, 16.0276], [4.359695, 3.899783, 8.293333], [4.350035, 3.908998, 16.301507], [0.111204, 0.257009, 2.075885], [0.101544, 0.266224, 10.084059], [0.091884, 0.275439, 18.092233], [2.552748, 2.661398, 2.030812], [2.543088, 2.670613, 10.038986], [2.533428, 2.679828, 18.04716], [1.308713, 1.475773, 4.222433], [1.299053, 1.484988, 12.230607], [1.289393, 1.494203, 20.238781], [4.175779, 1.401867, 4.021375], [4.166119, 1.411082, 12.029549], [4.156459, 1.420297, 20.037723], [1.381561, 4.174348, 3.9868], [1.371901, 4.183563, 11.994974], [1.362241, 4.192778, 20.003148], [4.248627, 4.100442, 3.785741], [4.238967, 4.109657, 11.793915], [4.229307, 4.118872, 19.802089], [5.446137, 5.319205, 5.932289], [5.436477, 5.32842, 13.940463], [3.004592, 2.914817, 5.977362], [2.994932, 2.924032, 13.985536], [2.985272, 2.933247, 21.99371], [-0.0, 0.0, -0.0], [5.55734, 0.009215, 8.008174], [5.54768, 0.01843, 16.016348], [2.77384, 2.792715, 8.008174], [2.76418, 2.80193, 16.016348], [5.56217, 0.004607, 4.004087], [5.55251, 0.013822, 12.012261], [5.54285, 0.023037, 20.020435], [2.77867, 2.788107, 4.004087], [2.76901, 2.797322, 12.012261], [2.75935, 2.806537, 20.020435], [2.81426, 5.539287, 2.056264], [2.8046, 5.548502, 10.064438], [2.79494, 5.557717, 18.072612], [0.07051, 2.733273, 2.128271], [0.06085, 2.742488, 10.136445], [0.05119, 2.751703, 18.144619], [2.74308, 0.036928, 5.95191], [2.73342, 0.046143, 13.960084], [5.486831, 2.842942, 5.879904], [5.477171, 2.852157, 13.888078], [5.467511, 2.861372, 21.896252], [1.317285, 1.464991, 23.973783], [1.317285, 1.464991, 31.927569], [1.317285, 1.464991, 39.881355], [4.124708, 1.393091, 24.008985], [4.124708, 1.393091, 31.962771], [4.124708, 1.393091, 39.916557], [4.124708, 1.393091, 47.870343], [1.389162, 4.224591, 24.012866], [1.389162, 4.224591, 31.966652], [1.389162, 4.224591, 39.920438], [4.196585, 4.152691, 24.048068], [4.196585, 4.152691, 32.001854], [4.196585, 4.152691, 39.95564], [4.22315, 4.12735, 0.037143], [-0.00639, 0.05794, 25.999372], [-0.00639, 0.05794, 33.953158], [-0.00639, 0.05794, 41.906944], [2.727232, 2.78621, 25.999372], [2.727232, 2.78621, 33.953158], [2.727232, 2.78621, 41.906944], [1.317285, 1.464991, 28.024961], [1.317285, 1.464991, 35.978747], [1.317285, 1.464991, 43.932533], [4.124708, 1.393091, 27.989759], [4.124708, 1.393091, 35.943545], [4.124708, 1.393091, 43.897331], [1.389162, 4.224591, 27.985878], [1.389162, 4.224591, 35.939664], [1.389162, 4.224591, 43.89345], [4.196585, 4.152691, 27.950675], [4.196585, 4.152691, 35.904461], [4.196585, 4.152691, 43.858247], [5.52026, 5.559742, 22.022479], [5.52026, 5.559742, 29.976265], [5.52026, 5.559742, 37.930051], [5.52026, 5.559742, 45.883837], [2.786638, 2.831472, 29.976265], [2.786638, 2.831472, 37.930051], [2.786638, 2.831472, 45.883837], [5.540435, 0.025341, 24.010925], [5.540435, 0.025341, 31.964711], [5.540435, 0.025341, 39.918497], [2.756935, 2.808841, 24.010925], [2.756935, 2.808841, 31.964711], [2.756935, 2.808841, 39.918497], [2.7835, 2.7835, -0.0], [5.540435, 0.025341, 27.987818], [5.540435, 0.025341, 35.941604], [5.540435, 0.025341, 43.89539], [2.756935, 2.808841, 27.987818], [2.756935, 2.808841, 35.941604], [2.756935, 2.808841, 43.89539], [2.759673, 0.02263, 25.999372], [2.759673, 0.02263, 33.953158], [2.759673, 0.02263, 41.906944], [5.543804, 2.80534, 25.999372], [5.543804, 2.80534, 33.953158], [-0.023196, 2.80534, 41.906944], [2.754197, 0.028052, 22.022479], [2.754197, 0.028052, 29.976265], [2.754197, 0.028052, 37.930051], [2.754197, 0.028052, 45.883837], [5.537066, 2.812342, 29.976265], [5.537066, 2.812342, 37.930051], [5.537066, 2.812342, 45.883837]]}, "structure_after_relaxing_A": {"symbols": ["O", "O", "O", "O", "O", "O", "O", "O", "O", "O", "O", "O", "O", "O", "O", "O", "O", "O", "O", "O", "O", "O", "O", "O", "O", "O", "O", "O", "O", "O", "O", "O", "O", "Zr", "Zr", "Zr", "Ti", "Ti", "Ti", "Ti", "Ti", "Ti", "Ti", "Ti", "Ba", "Ba", "Ba", "Ca", "Ca", "Ca", "Ba", "Ba", "Ca", "Ca", "Ca", "O", "O", "O", "O", "O", "O", "O", "O", "O", "O", "O", "O", "O", "O", "O", "O", "O", "O", "O", "O", "O", "O", "O", "O", "O", "O", "O", "O", "O", "O", "O", "O", "O", "O", "O", "O", "O", "O", "O", "Ta", "Ta", "Ta", "Ta", "Ta", "Ta", "Ta", "Ta", "Ta", "Ta", "Ta", "Ta", "Ta", "K", "K", "K", "Na", "Na", "Na", "K", "K", "K", "K", "Na", "Na", "Na"], "cell": [[5.567, 0.0, 0.0], [0.0, 5.567, 0.0], [-0.026565, 0.025341, 47.872283]], "positions": [[1.123286, 1.739128, 47.805765], [1.187985, 1.685647, 7.723015], [1.174369, 1.694309, 15.738991], [3.925758, 1.259473, 7.996923], [3.911514, 1.263282, 16.034544], [1.670488, 4.396016, 0.035427], [1.621922, 4.325956, 8.019426], [1.625275, 4.342716, 16.022863], [4.359695, 3.899783, 8.293333], [4.352669, 3.897577, 16.301881], [0.092148, 0.2475, 2.1054], [0.101544, 0.266224, 10.084059], [0.087101, 0.255468, 18.11733], [2.563454, 2.695497, 2.058886], [2.543088, 2.670613, 10.038986], [2.524754, 2.704283, 18.064498], [1.329845, 1.505659, 4.235287], [1.299053, 1.484988, 12.230607], [1.293723, 1.529024, 20.215248], [4.184862, 1.451731, 4.036514], [4.166119, 1.411082, 12.029549], [4.16105, 1.489949, 20.019758], [1.373927, 4.191844, 4.015441], [1.371901, 4.183563, 11.994974], [1.338613, 4.210436, 20.062311], [4.241326, 4.13773, 3.830317], [4.238967, 4.109657, 11.793915], [4.243014, 4.151803, 19.881416], [5.444885, 5.351438, 5.946841], [5.436477, 5.32842, 13.940463], [3.005871, 2.919571, 5.999417], [2.994932, 2.924032, 13.985536], [2.94514, 2.892535, 22.027726], [-0.010432, -0.009822, -0.027991], [5.55734, 0.009215, 8.008174], [5.54309, 0.001516, 16.038506], [2.77384, 2.792715, 8.008174], [2.753323, 2.79525, 16.003257], [5.550786, -0.080504, 3.998622], [5.55251, 0.013822, 12.012261], [5.5436, -0.089963, 20.060819], [2.770055, 2.73427, 4.051111], [2.76901, 2.797322, 12.012261], [2.711816, 2.705081, 20.002076], [2.79871, 5.544231, 2.104555], [2.8046, 5.548502, 10.064438], [2.79091, 5.527169, 18.11541], [0.06792, 2.668042, 2.185694], [0.06085, 2.742488, 10.136445], [-0.00195, 2.684095, 18.170418], [2.74211, 0.026377, 5.96298], [2.73342, 0.046143, 13.960084], [5.476411, 2.805178, 5.915494], [5.477171, 2.852157, 13.888078], [5.403596, 2.687792, 21.797009], [1.181646, 1.622832, 23.809398], [1.317285, 1.464991, 31.927569], [1.309882, 1.473571, 39.838399], [4.037571, 1.317534, 23.997203], [4.124708, 1.393091, 31.962771], [4.117287, 1.393582, 39.908785], [3.873432, 1.232095, 47.914742], [1.51102, 4.36073, 23.972018], [1.389162, 4.224591, 31.966652], [1.388525, 4.228414, 39.913818], [4.326688, 4.047856, 24.099067], [4.196585, 4.152691, 32.001854], [4.195423, 4.151548, 39.980948], [4.397532, 3.877144, 0.392561], [0.040912, 0.135767, 25.979882], [-0.00639, 0.05794, 33.953158], [0.030707, 0.109944, 41.883416], [2.669368, 2.764549, 25.978642], [2.727232, 2.78621, 33.953158], [2.67094, 2.746501, 41.896378], [1.316954, 1.473069, 28.054208], [1.317285, 1.464991, 35.978747], [1.297391, 1.493417, 44.007769], [4.129937, 1.406976, 27.972784], [4.124708, 1.393091, 35.943545], [4.101392, 1.371846, 43.871859], [1.391179, 4.237323, 27.979358], [1.389162, 4.224591, 35.939664], [1.42006, 4.244776, 43.861122], [4.195745, 4.164158, 27.893778], [4.196585, 4.152691, 35.904461], [4.225018, 4.119794, 43.725353], [5.443781, 5.540987, 22.023526], [5.508392, 5.555683, 29.968903], [5.52026, 5.559742, 37.930051], [5.442139, 5.419729, 45.808407], [2.803034, 2.844185, 29.969221], [2.786638, 2.831472, 37.930051], [2.908106, 2.909011, 45.886], [5.524888, -0.006399, 23.992959], [5.540435, 0.025341, 31.964711], [5.543878, 0.031032, 39.911921], [2.733001, 2.795692, 23.959141], [2.756935, 2.808841, 31.964711], [2.754279, 2.807514, 39.907954], [2.778386, 2.789961, -0.02148], [5.541185, 0.022413, 27.97872], [5.540435, 0.025341, 35.941604], [5.535053, 0.039102, 43.873941], [2.748437, 2.802831, 27.966336], [2.756935, 2.808841, 35.941604], [2.763224, 2.831789, 43.864623], [2.770313, 0.011626, 26.002214], [2.759673, 0.02263, 33.953158], [2.763086, 0.02491, 41.882663], [5.520653, 2.74318, 25.998749], [5.543804, 2.80534, 33.953158], [-0.008124, 2.812171, 41.876462], [2.738691, 0.0163, 21.931095], [2.754275, 0.028781, 29.970842], [2.754197, 0.028052, 37.930051], [2.723544, 0.065962, 45.817848], [5.524552, 2.804903, 29.970097], [5.537066, 2.812342, 37.930051], [5.523741, 2.846776, 45.794009]]}}, "run_times": ["r²SCAN relaxation of a strained layer in the DFT code, 4 runs (20 atoms): 34 to 126 s each on 16 vCPUs (AMD EPYC, Intel Xeon).", "r²SCAN bands and permittivity of a strained layer in the DFT code, 2 runs (20 atoms): 63 to 154 s each on 16 vCPUs (AMD EPYC, Intel Xeon).", "r²SCAN, HSE06, dielectric-dependent hybrid and spin–orbit levels of a strained layer in the DFT code, 2 runs (20 atoms): 129 to 334 s each on 16 vCPUs (Intel Xeon).", "r²SCAN relaxation of the superlattice (120 atoms): 773 s on 16 vCPUs (Intel Xeon)."]}